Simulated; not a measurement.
{"film": "hydrogenated amorphous silicon nitride (SiN:H) with 20% H", "guest": "Ir", "charge": "0", "method": "Plane-wave PAW DFT in our DFT code, at Γ, in fixed periodic cells with one added atom of the guest. Many starts were proposed by a learned potential, and r²SCAN found every structure here, with a cutoff of 330 eV, coarse grids and a held total spin. Energies are single points at those structures, with a free spin and the program's search for lower electronic states, in r²SCAN, r²SCAN+rVV10 and PBEsol at 570 eV, and in HSE06 and DD-PBE0 at 510 eV. (The cutoffs are smooth, and the program's warnings quote their upper ends, 10% higher.) Another method may prefer another site, spin or path than r²SCAN's. DD-PBE0 is PBE0 with 1/ε∞ of exact exchange, here 0.28. A full shell with a wide gap was tested for a magnetic state only in r²SCAN. There is no spin–orbit coupling, and no thermal or zero-point term. A cell's highest filled and lowest empty Kohn–Sham levels are given where they lie at the guest, shifted for its images, which can put them outside the gap.", "cells": "The film is modelled by 5 periodic cells, with no surface, which were chosen from 12 for a low energy and a wide gap. Each was built from chosen groups, with no dangling bond, by Wooten, Winer and Weaire's bond switching on our own rough springs, at a chosen 2.5 g/cm³, so its chemistry is assumed, and a deposited film has more defects. The learned potential PET-MAD-S 1.6 then relaxed each, with or without a brief anneal, and kept whichever of 40 or more local disturbances lowered it, and r²SCAN+rVV10 relaxed it to zero stress. This record uses 4 of them. Once relaxed, the fourth has one twofold N.", "check_against_measurements": "This film and charge haven't been checked. In the method's main check, which it missed, singly charged ions' barriers in SiO₂ and As₂Se₃ were about a quarter too low. Six looser comparisons were from 56% too low to 31% too high, and four disputed or doubtful measurements were missed by factors of 2 to 9.", "known_errors": "Cells' barriers scatter by a median 21% of their mean. A missed chain leaves a barrier too high, and a missed site too low. Searched twice as hard from another seed, 11 barriers under 2.8 eV moved by a mean of 7% (37% at worst). Higher ones are usually too high: 11 moved by a mean of 12% (39% at worst), mostly downwards. The RPA, at r²SCAN's structures, differed from 113 full shells' barriers by a mean of 4%, and VASP's r²SCAN from 14 barriers by 1%. In cells four times as large, 9 barriers at charge +1 moved by a mean of 1.4%, and 3 other saddles weren't found again. Real films have rarer and deeper traps, and other defects, than a few small cells do.", "film_alone": {"atoms_in_a_cell": {"Si": 44, "N": 62, "H": 26}, "density_g_per_cm3": 2.55, "r²SCAN_permittivity_at_Γ_as_a_median_of_three_cells": {"static": 6.71, "optical": 3.53}, "gap_at_Γ_eV": {"r²SCAN": 4.3, "r²SCAN+rVV10": 4.19, "PBEsol": 3.71, "HSE06": 5.17, "DD-PBE0": 6.19}, "flaws_summed_over_these_cells": {"N with 4 bonds": 1, "N with 2 bonds": 1}}, "definitions": "A cell's barrier is the highest top on the lowest chain of hops found that takes the guest from its lowest site to a site at least 10 Å away, and counts from the lowest site. The search, in r²SCAN, pulled the guest from the low sites in many directions, ran elastic bands between some of them, converged the saddles that mattered, and relaxed to both sides of each. The other methods were run only at the first site and r²SCAN's one or two highest tops, so they can miss their own highest. It's that atom's own barrier, with no field and no other defect. The charge is the whole cell's, and the barrier has no correction for its images. The film's strain energy is that of its atoms as they stand, with the guest taken away, over the untouched film. Its lasting change compares the last site with the first, each emptied and relaxed. Two of the film's atoms count as bonded up to 0.33 Å over their covalent radii's sum, unless both are Si, Ge, B or P and they share two or more N, O or C neighbours. A bond is listed as broken or made only if their distance also changes by over 0.5 Å, and a metal's contacts with metals, Si or Ge aren't listed.", "this_charge's_mean_energy_over_the_stablest_at_mid-gap_eV": {"HSE06": 0.41}, "methods_spread_percent_of_r²SCAN's": 2, "methods_agree_on_the_cells'_order": false, "rates": {"about": "log₁₀ of the rate a second of such a move, from each method's mean barrier, with an assumed prefactor of 10¹³ a second, no field, and the film and the charge unchanged. An error of 0.2 eV is 1.5 powers of ten at 400 °C.", "100 °C": {"r²SCAN": -33.3, "r²SCAN+rVV10": -33.1, "PBEsol": -34.0, "HSE06": -33.5, "DD-PBE0": -33.6, "r²SCAN's_slowest_and_fastest_cells": [-57.0, -18.4]}, "400 °C": {"r²SCAN": -12.7, "r²SCAN+rVV10": -12.5, "PBEsol": -13.1, "HSE06": -12.8, "DD-PBE0": -12.8, "r²SCAN's_slowest_and_fastest_cells": [-25.8, -4.4]}}, "by_cell": {"cell 1": {"search": "10 paths that a learned potential proposed, 505 pulls (192 of them drawing together atoms of the film that had lost a bond) and 12 bands met 248 sites and 58 converged saddles, in 20,151 force calls, of which the last 7,320 gained little or nothing.", "r²SCAN": {"lowest_site": {"film's_bonds_changed": {"broken": {"Si–H": 2}}, "neighbours_Å": "H 1.60, H 1.63, H 1.75, Si 2.31, Si 2.34", "guest's_Bader_charge_e": -1.01, "cell's_moment_μB": 1.0, "guest's_Hirshfeld_moment_μB": 0.34, "highest_filled_level": {"over_the_film's_valence_edge_eV": 0.4, "share_on_the_guest": 0.23}, "lowest_empty_level": {"over_the_film's_valence_edge_eV": 1.41, "share_on_the_guest": 0.27}, "film's_strain_energy_eV": 6.96, "atoms_within_3.6_Å_of_the_guest_xyz": "H 0.16 1.04 -1.20; H -1.50 -0.26 -0.57; H -0.47 -1.07 1.30; Si 1.46 -1.13 -1.39; Si 1.28 1.69 0.99; Si 0.94 -1.94 1.22; H -2.48 0.98 -0.05; N 1.41 -2.52 -0.35; H -1.28 -0.89 -2.50; N 1.44 1.23 2.64; N 3.04 -0.43 -1.17; N 0.44 3.19 0.91; N 2.38 -1.33 1.98; N -1.30 -0.23 -3.27; N 0.94 -1.69 -2.98; N 2.93 1.99 0.39"}, "highest_top": {"distance_from_the_lowest_site_Å": 8.8, "film's_bonds_changed_since_then": {"broken": {"Si–H": 1, "Si–N": 1}, "made": {"Si–H": 2}}, "neighbours_Å": "H 1.60, N 2.16, Si 2.37, N 2.56", "guest's_Bader_charge_e": -0.25, "cell's_moment_μB": 1.0, "guest's_Hirshfeld_moment_μB": 0.86, "highest_filled_level": {"over_the_film's_valence_edge_eV": 0.29, "share_on_the_guest": 0.43}, "lowest_empty_level": {"over_the_film's_valence_edge_eV": 1.74, "share_on_the_guest": 0.27}, "film's_strain_energy_eV": 5.14, "atoms_within_3.6_Å_of_the_guest_xyz": "H 0.35 0.69 -1.40; N 0.25 -0.32 2.13; Si 1.14 1.96 0.69; H 1.59 -1.06 -1.50; N 2.32 0.63 0.87; H -0.23 0.45 2.58; Si -0.71 -1.70 2.08; Si 1.99 -0.15 2.37; H -0.91 -0.67 -2.96; N -1.08 -1.60 -2.60; H -3.17 -0.54 -0.46; N 0.39 2.50 2.19; N 1.80 -1.59 -2.36; N -1.71 2.11 -2.00; H 0.07 3.36 -0.60"}, "hops": [{"top_eV": 2.94, "neighbours_at_the_top_Å": "H 1.59, H 1.60, Si 2.25, N 2.44", "next_site_eV": 1.78, "neighbours_there_Å": "H 1.57, H 1.59, N 2.06, Si 2.25, N 2.51", "guest_moves_Å": 2.2, "film's_largest_move_Å": 2.5, "lesser_sites_passed": 8}, {"top_eV": 2.97, "neighbours_at_the_top_Å": "H 1.53, N 2.03, H 2.14, H 2.22", "next_site_eV": 1.14, "neighbours_there_Å": "H 1.55, H 1.60, N 1.98, N 2.53", "guest_moves_Å": 2.4, "film's_largest_move_Å": 1.7, "lesser_sites_passed": 1}, {"top_eV": 2.77, "neighbours_at_the_top_Å": "H 1.56, H 1.59, H 1.92, N 2.22, Si 2.29, N 2.33, Si 2.57", "next_site_eV": 1.58, "neighbours_there_Å": "H 1.56, H 1.59, N 1.99, H 2.01, Si 2.28", "guest_moves_Å": 3.2, "film's_largest_move_Å": 2.5, "lesser_sites_passed": 3}, {"top_eV": 2.12, "neighbours_at_the_top_Å": "H 1.58, H 1.71, H 1.90, N 2.01, Si 2.29, Si 2.40", "next_site_eV": 0.24, "neighbours_there_Å": "H 1.54, N 1.95, Si 2.29, Si 2.33", "guest_moves_Å": 0.3, "film's_largest_move_Å": 2.6, "lesser_sites_passed": 2}, {"top_eV": 3.08, "neighbours_at_the_top_Å": "H 1.60, N 2.16, Si 2.37, N 2.56", "next_site_eV": 1.83, "neighbours_there_Å": "N 2.13, N 2.25, Si 2.30", "guest_moves_Å": 3.2, "film's_largest_move_Å": 1.7, "lesser_sites_passed": 1}, {"top_eV": 2.37, "neighbours_at_the_top_Å": "N 2.15, Si 2.27, N 2.29, N 2.62", "next_site_eV": 2.16, "neighbours_there_Å": "N 2.16, N 2.18, Si 2.23", "guest_moves_Å": 1.0, "film's_largest_move_Å": 0.5}], "film's_bonds_changed_at_the_end": {"broken": {"Si–N": 1}, "made": {"Si–H": 2}}, "lasting_change_in_the_film_eV": 0.0}}, "cell 2": {"search": "8 paths that a learned potential proposed, 399 pulls (122 of them drawing together atoms of the film that had lost a bond) and 22 bands met 241 sites and 61 converged saddles, in 19,651 force calls, of which the last 7,392 gained little or nothing.", "r²SCAN": {"lowest_site": {"film's_bonds_changed": {"broken": {"Si–H": 2}}, "neighbours_Å": "H 1.57, H 1.57, Si 2.30, N 2.33, Si 2.36, N 2.46", "guest's_Bader_charge_e": -0.66, "cell's_moment_μB": 1.0, "guest's_Hirshfeld_moment_μB": 0.29, "highest_filled_level": {"over_the_film's_valence_edge_eV": 1.54, "share_on_the_guest": 0.21}, "lowest_empty_level": {"over_the_film's_valence_edge_eV": 2.56, "share_on_the_guest": 0.22}, "film's_strain_energy_eV": 6.81, "atoms_within_3.6_Å_of_the_guest_xyz": "H 0.46 0.78 -1.28; H 0.85 -1.20 -0.56; Si 1.80 0.68 1.27; N -1.28 1.62 1.09; Si -2.23 0.76 -0.16; H -1.21 -2.11 0.09; N -0.71 -0.88 2.18; Si -0.61 0.88 2.54; H 1.51 -1.01 -2.08; H -0.91 2.54 0.88; H 2.73 1.50 -0.54; N 1.00 1.53 2.60; Si 0.89 -1.71 2.59; N 2.29 -0.73 2.24; N -3.22 -0.20 0.87; Si -1.71 -2.70 -1.14; N 2.98 1.63 0.44; H -2.14 -0.94 -2.62; Si -2.53 -1.29 2.11"}, "highest_top": {"distance_from_the_lowest_site_Å": 7.7, "film's_bonds_changed_since_then": {"made": {"Si–H": 2}}, "neighbours_Å": "N 2.08, H 2.12, H 2.13, N 2.60", "guest's_Bader_charge_e": -0.09, "cell's_moment_μB": 1.0, "guest's_Hirshfeld_moment_μB": 0.8, "highest_filled_level": {"over_the_film's_valence_edge_eV": 1.53, "share_on_the_guest": 0.63}, "lowest_empty_level": {"over_the_film's_valence_edge_eV": 3.04, "share_on_the_guest": 0.65}, "film's_strain_energy_eV": 0.34, "atoms_within_3.6_Å_of_the_guest_xyz": "N -1.28 1.64 0.00; H 2.02 0.64 0.12; H 0.90 -1.47 -1.26; Si -0.86 1.67 -1.79; N -0.34 -0.10 2.58; Si -2.65 0.42 0.20; N -1.05 0.15 -2.61; N -2.58 -1.14 -0.63; N 3.06 0.46 0.28; Si -1.92 -0.84 2.56; Si -0.84 3.18 0.79; N 2.27 -1.52 2.10; Si -2.38 -0.92 -2.31; Si 0.87 -1.32 3.13; N -1.89 -2.39 1.74; Si 1.91 -1.79 -2.39; N 0.58 2.54 -2.44"}, "hops": [{"top_eV": 1.86, "neighbours_at_the_top_Å": "H 1.57, Si 2.10, N 2.12, N 2.66", "next_site_eV": 1.2, "neighbours_there_Å": "H 1.58, H 2.20, Si 2.22, N 2.24, N 2.35", "guest_moves_Å": 2.5, "film's_largest_move_Å": 1.6, "lesser_sites_passed": 7}, {"top_eV": 1.94, "neighbours_at_the_top_Å": "H 1.61, H 1.72, H 2.18, N 2.45", "next_site_eV": 1.05, "neighbours_there_Å": "H 1.56, H 2.06, Si 2.30, H 2.31, N 2.46", "guest_moves_Å": 1.2, "film's_largest_move_Å": 2.1, "lesser_sites_passed": 1}, {"top_eV": 1.51, "neighbours_at_the_top_Å": "H 1.54, Si 2.23", "next_site_eV": 0.47, "neighbours_there_Å": "H 1.58, N 2.27, Si 2.30, Si 2.60", "guest_moves_Å": 2.1, "film's_largest_move_Å": 1.3, "lesser_sites_passed": 2}, {"top_eV": 2.85, "neighbours_at_the_top_Å": "N 2.17, Si 2.38, N 2.46, N 2.48, Si 2.56, N 2.62, Si 2.77", "next_site_eV": 2.06, "neighbours_there_Å": "N 1.99, N 2.00, Si 2.46, Si 2.50", "guest_moves_Å": 4.0, "film's_largest_move_Å": 1.3, "lesser_sites_passed": 3}, {"top_eV": 3.14, "neighbours_at_the_top_Å": "N 2.08, H 2.12, H 2.13, N 2.60", "next_site_eV": 0.68, "neighbours_there_Å": "H 1.56, Si 2.23, N 2.33, N 2.56", "guest_moves_Å": 2.8, "film's_largest_move_Å": 1.4, "lesser_sites_passed": 1}, {"top_eV": 3.11, "neighbours_at_the_top_Å": "H 1.55, N 2.24, N 2.30, Si 2.32, N 2.56, Si 2.59", "next_site_eV": 2.73, "neighbours_there_Å": "H 1.57, N 2.11, N 2.19, N 2.26, Si 2.51", "guest_moves_Å": 3.3, "film's_largest_move_Å": 2.6, "lesser_sites_passed": 1}], "film's_bonds_changed_at_the_end": {"broken": {"Si–H": 1}, "made": {"Si–H": 2}}, "lasting_change_in_the_film_eV": -0.34}}, "cell 3": {"search": "8 paths that a learned potential proposed, 505 pulls (133 of them drawing together atoms of the film that had lost a bond) and 18 bands met 218 sites and 63 converged saddles, in 22,045 force calls, of which the last 4,189 gained little or nothing.", "r²SCAN": {"lowest_site": {"film's_bonds_changed": {"broken": {"Si–N": 1}, "made": {"Si–N": 1}}, "neighbours_Å": "H 1.61, N 2.08, N 2.19, Si 2.27", "guest's_Bader_charge_e": -0.66, "cell's_moment_μB": 1.0, "guest's_Hirshfeld_moment_μB": 0.64, "highest_filled_level": {"over_the_film's_valence_edge_eV": 0.81, "share_on_the_guest": 0.41}, "lowest_empty_level": {"over_the_film's_valence_edge_eV": 2.38, "share_on_the_guest": 0.52}, "film's_strain_energy_eV": 4.87, "atoms_within_3.6_Å_of_the_guest_xyz": "H 0.64 -0.93 1.14; N -0.74 1.72 -0.91; N 0.82 -0.07 -2.03; Si -2.07 -0.72 0.60; Si 0.72 -2.20 -0.31; H -0.62 2.44 -0.20; H -1.37 0.25 2.53; N -1.78 -0.64 2.28; Si 0.60 1.76 -2.36; H 1.95 1.43 1.80; Si 2.48 -0.57 -1.63; N -0.30 -2.56 -1.71; N 3.09 0.52 -0.42; Si -0.08 -1.34 -2.94; N 2.40 -2.14 -0.90; N -2.25 -2.46 0.37; H 0.49 -3.30 0.63; N 1.63 2.76 -1.27; N -3.52 0.31 0.32; Si -1.92 2.21 -2.08"}, "highest_top": {"distance_from_the_lowest_site_Å": 7.8, "film's_bonds_changed_since_then": {"broken": {"Si–N": 1}, "made": {"Si–N": 1}}, "neighbours_Å": "N 2.12, Si 2.26, H 2.32, N 2.36, N 2.37, N 2.50", "guest's_Bader_charge_e": -0.31, "cell's_moment_μB": 1.0, "guest's_Hirshfeld_moment_μB": 0.68, "highest_filled_level": {"over_the_film's_valence_edge_eV": 1.42, "share_on_the_guest": 0.49}, "lowest_empty_level": {"over_the_film's_valence_edge_eV": 2.89, "share_on_the_guest": 0.56}, "film's_strain_energy_eV": 1.96, "atoms_within_3.6_Å_of_the_guest_xyz": "N -0.13 -1.78 -1.16; Si 1.41 -0.51 -1.69; H -0.83 -0.33 2.14; N -1.26 1.95 0.42; N -2.34 -0.36 -0.10; N 1.90 0.54 1.52; H -1.27 1.70 1.40; H 0.16 -2.57 -0.60; Si -1.84 -1.40 -1.42; H 2.30 -0.40 1.52; Si -2.23 -0.55 1.63; Si -2.58 1.27 -0.60; N 2.53 0.85 -1.36; Si 2.65 1.51 0.22; N 0.63 0.15 -3.21; Si -0.93 0.93 -3.01; N -2.00 -0.48 -2.80; N -2.03 1.95 -2.09"}, "hops": [{"top_eV": 1.47, "neighbours_at_the_top_Å": "H 1.54, Si 2.23, N 2.31, Si 2.46", "next_site_eV": 0.24, "neighbours_there_Å": "H 1.54, H 1.61, Si 2.34, N 2.43, Si 2.54", "guest_moves_Å": 2.7, "film's_largest_move_Å": 1.7, "lesser_sites_passed": 2}, {"top_eV": 1.77, "neighbours_at_the_top_Å": "H 1.61, H 1.74, Si 2.28, Si 2.31, N 2.66, N 2.70", "next_site_eV": 0.92, "neighbours_there_Å": "N 2.10, N 2.16, Si 2.30, N 2.63", "guest_moves_Å": 3.5, "film's_largest_move_Å": 1.5, "lesser_sites_passed": 4}, {"top_eV": 2.32, "neighbours_at_the_top_Å": "N 2.12, Si 2.26, H 2.32, N 2.36, N 2.37, N 2.50", "next_site_eV": 1.54, "neighbours_there_Å": "H 1.54, Si 2.24, N 2.24, N 2.39", "guest_moves_Å": 3.6, "film's_largest_move_Å": 1.1, "lesser_sites_passed": 4}, {"top_eV": 2.23, "neighbours_at_the_top_Å": "H 1.58, H 1.62, N 2.22, Si 2.23", "next_site_eV": 1.48, "neighbours_there_Å": "H 1.53, H 1.58, Si 2.23, N 2.25, N 2.26, N 2.52", "guest_moves_Å": 0.8, "film's_largest_move_Å": 1.7, "lesser_sites_passed": 1}, {"top_eV": 2.19, "neighbours_at_the_top_Å": "H 1.58, H 1.62, N 2.15, N 2.17, Si 2.29, Si 2.81", "next_site_eV": 1.24, "neighbours_there_Å": "H 1.55, N 2.12, N 2.20, H 2.30, Si 2.33, Si 2.61", "guest_moves_Å": 0.5, "film's_largest_move_Å": 1.6, "lesser_sites_passed": 1}, {"top_eV": 2.06, "neighbours_at_the_top_Å": "H 1.55, H 1.65, N 2.20, Si 2.21, Si 2.41, N 2.70", "next_site_eV": 1.95, "neighbours_there_Å": "H 1.55, H 1.63, N 2.20, Si 2.20, Si 2.46", "guest_moves_Å": 2.2, "film's_largest_move_Å": 2.7, "lesser_sites_passed": 3}], "film's_bonds_changed_at_the_end": {"broken": {"Si–H": 2, "Si–N": 1}, "made": {"Si–N": 1}}, "lasting_change_in_the_film_eV": 0.0}}, "cell 4": {"search": "8 paths that a learned potential proposed, 919 pulls (328 of them drawing together atoms of the film that had lost a bond) and 33 bands met 529 sites and 90 converged saddles, in 47,896 force calls, of which the last 15,405 gained little or nothing.", "r²SCAN": {"lowest_site": {"film's_bonds_changed": {"broken": {"Si–N": 3, "Si–H": 2}, "made": {"Si–N": 2, "Si–H": 1}}, "neighbours_Å": "H 1.59, N 2.12, Si 2.29, Si 2.37, N 2.63", "guest's_Bader_charge_e": -0.62, "cell's_moment_μB": 1.0, "guest's_Hirshfeld_moment_μB": 0.73, "highest_filled_level": {"over_the_film's_valence_edge_eV": 0.49, "share_on_the_guest": 0.27}, "lowest_empty_level": {"over_the_film's_valence_edge_eV": 1.56, "share_on_the_guest": 0.59}, "film's_strain_energy_eV": 3.93, "atoms_within_3.6_Å_of_the_guest_xyz": "H -0.63 -0.69 -1.29; N 1.25 1.48 0.85; Si 1.73 -0.94 -1.17; Si -0.42 1.75 -1.53; N 0.46 -1.98 1.67; N -2.00 -1.41 1.60; N 0.23 0.47 2.98; H 1.35 -2.42 1.47; H -2.73 -1.32 0.90; N 3.14 -0.11 -0.63; Si 1.65 1.33 2.47; Si -1.03 -2.78 1.33; H -1.83 1.79 -2.04; N -0.21 3.22 -0.59; Si 1.23 3.03 0.34; N 1.82 -2.72 -0.84; N 1.81 -0.62 -2.83; Si 0.50 -1.18 3.19; N -1.22 -3.24 -0.36; N 0.65 1.84 -2.93"}, "highest_top": {"distance_from_the_lowest_site_Å": 7.4, "film's_bonds_changed_since_then": {"broken": {"Si–N": 2, "Si–H": 1}, "made": {"Si–N": 4, "Si–H": 1}}, "neighbours_Å": "H 1.65, N 2.18, Si 2.31, N 2.60", "guest's_Bader_charge_e": -0.41, "cell's_moment_μB": 1.0, "guest's_Hirshfeld_moment_μB": 0.87, "highest_filled_level": {"over_the_film's_valence_edge_eV": 1.39, "share_on_the_guest": 0.74}, "lowest_empty_level": {"over_the_film's_valence_edge_eV": 3.1, "share_on_the_guest": 0.68}, "film's_strain_energy_eV": 4.65, "atoms_within_3.6_Å_of_the_guest_xyz": "H -0.76 1.45 -0.08; N 0.92 -1.97 -0.02; Si -0.74 -1.95 -0.98; N 2.20 0.04 -1.39; H 0.93 -2.61 0.77; H 2.56 0.89 -0.99; H -1.90 -1.33 -1.72; H -2.76 0.41 -0.97; Si 2.33 -1.61 -0.87; H -2.58 -1.00 1.55; H -0.62 -1.79 2.73; Si -2.49 1.79 -1.35; N -1.65 -2.99 0.10; N 0.31 -0.21 -3.55"}, "hops": [{"top_eV": 2.12, "neighbours_at_the_top_Å": "H 1.57, Si 2.25, N 2.32, N 2.35, Si 2.73", "next_site_eV": 1.27, "neighbours_there_Å": "H 1.53, H 1.62, Si 2.27, Si 2.45, N 2.56, N 2.66", "guest_moves_Å": 1.1, "film's_largest_move_Å": 1.9, "lesser_sites_passed": 1}, {"top_eV": 3.06, "neighbours_at_the_top_Å": "H 1.54, H 1.61, Si 2.22, N 2.44, Si 2.52, N 2.56", "next_site_eV": 1.97, "neighbours_there_Å": "H 1.56, H 1.57, Si 2.32, N 2.35, N 2.36, N 2.69", "guest_moves_Å": 0.5, "film's_largest_move_Å": 1.5, "lesser_sites_passed": 1}, {"top_eV": 4.21, "top_is": "the highest point of a pull or a band, as no saddle converged", "neighbours_at_the_top_Å": "H 1.58, N 2.05, Si 2.30, N 2.31", "next_site_eV": 2.39, "neighbours_there_Å": "H 1.57, Si 2.15, N 2.16, N 2.40, N 2.40", "guest_moves_Å": 1.9, "film's_largest_move_Å": 2.0}, {"top_eV": 4.86, "top_is": "the highest point of a pull or a band, as no saddle converged", "neighbours_at_the_top_Å": "H 1.51, H 1.62, N 2.22, Si 2.29", "next_site_eV": 2.05, "neighbours_there_Å": "H 1.55, H 1.59, H 1.77, Si 2.25, Si 2.35, N 2.45", "guest_moves_Å": 2.5, "film's_largest_move_Å": 1.7, "lesser_sites_passed": 6}, {"top_eV": 4.86, "top_is": "the highest point of a pull or a band, as no saddle converged", "neighbours_at_the_top_Å": "H 1.54, N 2.13, Si 2.21, N 2.35, N 2.70", "next_site_eV": 3.84, "neighbours_there_Å": "H 1.61, H 1.77, Si 2.30, N 2.55", "guest_moves_Å": 5.2, "film's_largest_move_Å": 4.4, "lesser_sites_passed": 11}, {"top_eV": 5.19, "neighbours_at_the_top_Å": "H 1.65, N 2.18, Si 2.31, N 2.60", "next_site_eV": 2.55, "neighbours_there_Å": "H 1.61, N 2.15, Si 2.33, N 2.38", "guest_moves_Å": 5.5, "film's_largest_move_Å": 2.9, "lesser_sites_passed": 4}], "film's_bonds_changed_at_the_end": {"broken": {"Si–N": 4, "Si–H": 1}, "made": {"Si–H": 1, "Si–N": 4}}, "lasting_change_in_the_film_eV": 0.32}}}, "run_times": ["further relaxations at one charge, in r²SCAN at the searches' cutoff, in our DFT code, 4 runs (133 atoms): 107 to 121 s each on one H200.", "a stretch of the search for hops, in r²SCAN at the searches' cutoff, in our DFT code, 8 runs (133 atoms): 717 to 3,090 s each on one H200.", "searches for saddles and their ends with a learned potential, and not DFT, 8 runs (133 atoms): 404 to 724 s each on one shared H100.", "saddles from proposed paths, in r²SCAN at the searches' cutoff, in our DFT code, 4 runs (133 atoms): 319 to 453 s each on one H200.", "single points in r²SCAN, with the search for lower states, in our DFT code, 14 runs (132 to 133 atoms): 95 to 1,317 s each on 8 vCPUs (AMD EPYC, Intel Xeon).", "single points in r²SCAN, then r²SCAN+rVV10, then PBEsol, with the search for lower states, in our DFT code, 11 runs (133 atoms): 115 to 439 s each on 8 vCPUs (AMD EPYC, Intel Xeon).", "single points in HSE06, then DD-PBE0, with the search for lower states, in our DFT code, 3 runs (133 atoms): 438 to 3,402 s each on 16 vCPUs (Intel Xeon).", "relaxations of the film with the guest taken out, in r²SCAN at the searches' cutoff, in our DFT code, 4 runs (132 atoms): 163 to 505 s each on 4 vCPUs (AMD EPYC, AMD EPYC 9755, Intel Xeon).", "bands that could complete a lower chain, in r²SCAN at the searches' cutoff, in our DFT code, 3 runs (133 atoms): 134 to 177 s each on one H100.", "single points in HSE06, then DD-PBE0, with the search for lower states, in our DFT code, 7 runs (133 atoms): 20 to 32 s each on one H200.", "a stretch of the search for hops, in r²SCAN at the searches' cutoff, in our DFT code, 2 runs (133 atoms): 1,518 to 4,236 s each on one H100.", "single points in HSE06, then DD-PBE0, with the search for lower states, in our DFT code (133 atoms): 27 s on one H100."]}